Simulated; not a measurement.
{"material": "amorphous SiO₂/largely crystalline HfO₂ with an oxide layer of 75% La and 25% Lu", "family": "dipole layers between amorphous silica and largely crystalline hafnia", "design": {"dopant": "Lu", "codopant": "La", "share": 75}, "added_cations_1e14_per_cm2": {"La": 5.44, "Lu": 1.81}, "method": "Learned potentials made this structure. NEP89 quenched the two films, and PET-MAD relaxed them, and then, with every mass set to 25 u, melted the middle of the stack at 5000 K, held it at 3200 K for 4.5 ps, cooled it to 1400 K in 9 ps and then to 100 K, and relaxed it. r²SCAN at 500 eV (PAW, Γ point, dipole correction) then relaxed it for up to 12 steps, towards 0.12 eV/Å. Atoms tagged 0 stayed where the potentials put them, and those tagged 2 moved as one body. The undoped stacks' and crystalline oxides' values were calculated beforehand in the DFT code, with the same PAW files. A threshold shift is the vacuum step of a blank, which is the same stack with a layer of HfO₂, less this stack's.", "check_against_measurements": "This method missed its check: for six elements, differences between mean shifts were 0.32 V off, where 0.25 was allowed and predicting no change gives 0.44. That supports a large change's direction, and not its size. The other quantities are unchecked. No measured shift was compared for Lu.", "limits": "There is no silicon channel, gate metal or fixed charge, and the layer was put at the interface by hand. The potentials have no explicit long-range electrostatics. PET-MAD's energies favour large dipoles more than r²SCAN's do, so it probably exaggerates differences between layers. The slab's free faces can set its gap. The melt's height is fixed by an assumed volume for each oxide, which the added thickness mostly repeats.", "note": "This is one small glass. Its step scatters from glass to glass by 0.6 to 1.2 V, depending on the layer, so only the mean of many is a prediction. A state's shares are as the DFT code divides it among the atoms, and another division would give other shares.", "zero_of_the_shifts": "The blank only adds HfO₂ to HfO₂, which should shift nothing, yet its vacuum step lies 0.26 ± 0.05 V from that of the stack with no layer, for an unknown cause. So the zero of these shifts is unsure by about that much, and those from the blank were mostly more negative than the measured ones.", "threshold_shift_of_all_cells_V": {"mean": -0.518, "standard_error": 0.065, "cells": 128, "mean_from_the_stack_with_no_layer": -0.254}, "r2SCAN": {"vacuum_step_hafnia_less_silica_eV": -1.118, "slab_gap_eV": 4.276, "highest_filled_state_shares": {"O": 0.94, "Si": 0.0, "Hf": 0.06, "Lu": 0.0, "La": 0.0}, "lowest_empty_state_shares": {"O": 0.41, "Si": 0.0, "Hf": 0.58, "Lu": 0.0, "La": 0.01}, "threshold_shift_V": -0.172, "largest_force_left_eV_per_angstrom": 0.113, "dopants": {"La": {"effective_coordination_number": 5.94, "oxygen_bond_angstrom": 2.452, "share_of_its_oxygens_on_Si": 0.67, "share_of_its_oxygens_on_Hf": 0.42}, "Lu": {"effective_coordination_number": 5.77, "oxygen_bond_angstrom": 2.253, "share_of_its_oxygens_on_Si": 0.67, "share_of_its_oxygens_on_Hf": 0.5}}, "Si_O_Si_bridges": 38, "oxygens_on_one_Si": 20, "O_O_bonds": 0}, "structure_from_the_learned_potentials": {"cell_angstrom": [10.5, 10.5, 29.0], "elements": "O O O Si O Si Si Si Si O O O Si O O Si O O Si O Si O O Si O Si O Si O Si O O O O O Si O O Si O Si O O O O O O Si O O O O O O O Si O Si Si Si Si O Si O O O O O Si O O O O Hf O Hf Hf O O O O O O O O O Hf Hf O O O Hf O Hf O O O O Hf O Hf O O O Hf O Hf Hf O O O O Hf Hf Hf O Hf Hf O Hf O O O Hf Hf Hf O O O Hf O Hf O O O O O O O O Hf O O O O O O O Lu La O La La La La O O La O O O O Lu O", "tags": "10100111100101111100001100001000111111010101001000010001111010110101010022122122122221112121112222212211211121221221111211112212122111212111122211111111111111111111", "positions_angstrom": [[3.275, 5.449, 9.895], [8.64, 5.703, 7.581], [2.133, 9.772, 9.232], [5.654, 4.928, 6.772], [6.681, 10.021, 8.881], [5.321, 0.355, 8.708], [10.074, 6.251, 16.202], [4.674, 8.18, 11.638], [1.902, 4.983, 9.263], [6.353, 4.644, 8.218], [8.553, 8.902, 7.463], [8.927, 1.252, 16.6], [1.719, 0.686, 8.562], [5.419, 1.35, 12.496], [8.664, 4.028, 12.413], [9.253, 0.486, 11.257], [4.404, 9.694, 8.0], [8.143, 0.312, 12.432], [2.967, 1.622, 5.993], [2.766, 3.223, 5.682], [8.082, 9.222, 8.96], [2.188, 3.916, 8.051], [7.831, 7.743, 9.64], [1.587, 2.805, 11.019], [8.873, 7.211, 5.434], [7.969, 4.474, 8.428], [9.904, 9.843, 5.422], [2.728, 4.519, 6.636], [9.115, 2.038, 10.767], [0.227, 0.651, 5.963], [0.451, 7.987, 6.804], [4.494, 1.259, 5.5], [6.614, 3.051, 10.745], [9.102, 10.013, 9.948], [8.585, 4.503, 9.902], [3.36, 8.776, 8.838], [1.419, 1.676, 9.843], [8.527, 7.036, 12.148], [8.563, 2.838, 6.04], [4.281, 9.579, 12.288], [8.208, 5.837, 6.01], [4.556, 0.716, 10.141], [2.876, 1.287, 7.587], [5.22, 3.985, 13.038], [8.455, 3.114, 7.654], [5.592, 3.574, 5.906], [6.313, 8.285, 11.685], [9.53, 8.482, 6.25], [0.432, 0.506, 7.579], [6.58, 5.996, 5.963], [1.726, 0.815, 5.301], [4.114, 8.149, 10.128], [4.114, 5.325, 6.897], [0.811, 6.047, 8.59], [7.326, 1.817, 5.625], [7.316, 7.123, 11.041], [3.343, 7.349, 15.227], [4.187, 0.614, 11.772], [2.811, 7.104, 13.704], [1.43, 6.865, 7.338], [5.742, 2.499, 13.554], [1.761, 5.754, 6.187], [8.149, 3.336, 11.004], [0.964, 4.224, 10.366], [8.563, 4.352, 5.355], [4.059, 7.038, 12.604], [5.712, 1.647, 7.739], [6.39, 5.843, 11.087], [5.797, 2.002, 6.168], [0.137, 0.233, 12.066], [2.737, 7.598, 7.968], [9.898, 2.016, 5.659], [8.062, 2.925, 21.886], [9.536, 9.924, 23.27], [3.639, 9.283, 17.738], [9.537, 2.924, 23.27], [1.698, 8.174, 22.167], [2.036, 5.677, 13.491], [0.331, 4.672, 23.638], [2.811, 6.424, 21.882], [6.457, 4.506, 16.22], [5.532, 6.426, 21.689], [8.39, 1.175, 23.699], [3.139, 4.674, 23.697], [8.06, 6.427, 21.886], [2.251, 9.894, 15.448], [3.704, 9.546, 19.696], [1.43, 10.219, 13.621], [0.331, 8.175, 23.641], [4.722, 2.246, 14.802], [5.531, 9.924, 21.689], [0.345, 2.869, 19.528], [1.327, 1.741, 14.921], [5.247, 2.503, 19.696], [0.285, 2.923, 21.682], [5.58, 1.174, 23.646], [2.814, 2.924, 21.882], [8.391, 8.176, 23.699], [4.285, 2.923, 23.272], [1.302, 2.797, 17.743], [6.949, 1.175, 22.174], [3.138, 1.175, 23.696], [1.542, 4.488, 19.858], [0.831, 10.143, 17.627], [6.95, 4.675, 22.172], [7.22, 2.597, 14.142], [7.452, 4.691, 18.001], [0.204, 10.088, 19.601], [0.282, 9.923, 21.683], [6.537, 4.655, 19.952], [0.283, 6.425, 21.684], [8.392, 4.677, 23.698], [4.984, 6.166, 19.525], [6.947, 8.176, 22.176], [1.7, 4.673, 22.167], [1.492, 1.13, 20.016], [4.9, 3.146, 16.593], [2.058, 1.038, 16.697], [3.851, 1.58, 17.206], [4.282, 9.924, 23.273], [5.063, 8.125, 19.824], [6.434, 7.269, 14.556], [4.263, 4.058, 18.677], [2.366, 4.729, 17.921], [1.699, 1.175, 22.166], [9.536, 6.425, 23.27], [8.976, 3.375, 18.677], [5.58, 4.674, 23.643], [6.469, 2.646, 17.973], [4.283, 6.423, 23.273], [5.535, 2.923, 21.688], [9.34, 9.749, 16.565], [8.891, 5.785, 17.196], [1.779, 8.698, 19.926], [3.138, 8.174, 23.695], [6.296, 6.44, 18.095], [0.331, 1.175, 23.638], [6.842, 1.276, 20.065], [9.977, 10.123, 14.584], [1.044, 5.844, 16.824], [8.168, 1.435, 18.532], [2.81, 9.925, 21.883], [8.059, 9.925, 21.886], [5.579, 8.174, 23.648], [3.15, 3.127, 11.342], [9.696, 5.72, 14.688], [3.284, 4.2, 16.146], [2.762, 0.928, 12.52], [4.909, 4.356, 10.825], [5.531, 7.989, 16.504], [1.74, 8.264, 13.23], [2.734, 3.402, 13.85], [9.431, 1.927, 14.12], [10.468, 5.558, 12.312], [7.877, 8.899, 13.658], [9.572, 1.282, 19.923], [10.29, 7.892, 16.272], [7.154, 5.232, 14.022], [7.506, 9.273, 15.979], [0.79, 2.982, 12.46], [4.138, 0.965, 19.846], [8.88, 9.831, 18.564], [2.073, 8.104, 16.846], [3.353, 6.491, 18.266]]}, "structure_after_r2SCAN": {"cell_angstrom": [10.5, 10.5, 29.0], "elements": "O O O Si O Si Si Si Si O O O Si O O Si O O Si O Si O O Si O Si O Si O Si O O O O O Si O O Si O Si O O O O O O Si O O O O O O O Si O Si Si Si Si O Si O O O O O Si O O O O Hf O Hf Hf O O O O O O O O O Hf Hf O O O Hf O Hf O O O O Hf O Hf O O O Hf O Hf Hf O O O O Hf Hf Hf O Hf Hf O Hf O O O Hf Hf Hf O O O Hf O Hf O O O O O O O O Hf O O O O O O O Lu La O La La La La O O La O O O O Lu O", "tags": "10100111100101111100001100001000111111010101001000010001111010110101010022122122122221112121112222212211211121221221111211112212122111212111122211111111111111111111", "positions_angstrom": [[3.263, 5.446, 9.886], [8.64, 5.703, 7.581], [2.151, 9.778, 9.225], [5.654, 4.928, 6.772], [6.681, 10.021, 8.881], [5.321, 0.341, 8.684], [9.95, 6.116, 16.035], [4.61, 8.099, 11.576], [1.894, 4.983, 9.254], [6.353, 4.644, 8.218], [8.553, 8.902, 7.463], [8.81, 1.119, 16.383], [1.719, 0.686, 8.562], [5.466, 1.182, 12.431], [8.637, 3.903, 12.356], [9.305, 0.497, 11.171], [4.413, 9.689, 7.949], [8.182, 0.389, 12.338], [2.967, 1.622, 5.993], [2.766, 3.223, 5.682], [8.082, 9.222, 8.96], [2.188, 3.916, 8.051], [7.8, 7.723, 9.598], [1.533, 2.789, 10.96], [8.873, 7.211, 5.434], [7.969, 4.474, 8.428], [9.904, 9.843, 5.422], [2.728, 4.519, 6.636], [9.155, 2.015, 10.592], [0.227, 0.651, 5.963], [0.451, 7.987, 6.804], [4.494, 1.259, 5.5], [6.622, 2.976, 10.647], [9.137, 9.961, 9.922], [8.583, 4.504, 9.899], [3.367, 8.786, 8.798], [1.367, 1.664, 9.805], [8.455, 6.999, 12.102], [8.563, 2.838, 6.04], [4.208, 9.482, 12.262], [8.208, 5.837, 6.01], [4.526, 0.666, 10.106], [2.876, 1.287, 7.587], [5.164, 3.816, 12.961], [8.455, 3.114, 7.654], [5.592, 3.574, 5.906], [6.245, 8.234, 11.586], [9.53, 8.482, 6.25], [0.432, 0.506, 7.579], [6.58, 5.996, 5.963], [1.726, 0.815, 5.301], [4.112, 8.118, 10.058], [4.114, 5.325, 6.897], [0.811, 6.047, 8.59], [7.326, 1.817, 5.625], [7.266, 7.073, 10.973], [3.254, 7.202, 15.104], [4.175, 0.52, 11.728], [2.726, 6.984, 13.582], [1.43, 6.865, 7.338], [5.72, 2.351, 13.49], [1.761, 5.754, 6.187], [8.155, 3.262, 10.924], [0.932, 4.212, 10.325], [8.563, 4.352, 5.355], [3.998, 6.934, 12.506], [5.712, 1.647, 7.739], [6.361, 5.775, 11.064], [5.797, 2.002, 6.168], [0.179, 0.222, 11.962], [2.737, 7.598, 7.968], [9.898, 2.016, 5.659], [7.753, 2.698, 21.57], [9.227, 9.697, 22.955], [3.315, 9.425, 17.593], [9.228, 2.697, 22.955], [1.389, 7.947, 21.852], [1.972, 5.55, 13.366], [0.022, 4.445, 23.322], [2.502, 6.197, 21.567], [6.35, 4.46, 16.01], [5.223, 6.199, 21.373], [8.081, 0.948, 23.383], [2.83, 4.447, 23.381], [7.751, 6.2, 21.571], [2.283, 9.693, 15.3], [3.492, 9.364, 19.573], [1.418, 10.124, 13.532], [0.022, 7.948, 23.326], [4.667, 2.034, 14.711], [5.222, 9.697, 21.374], [0.174, 2.65, 19.218], [1.377, 1.503, 14.865], [4.931, 2.209, 19.322], [-0.024, 2.696, 21.367], [5.27, 0.947, 23.33], [2.504, 2.697, 21.567], [8.082, 7.949, 23.384], [3.976, 2.696, 22.957], [1.296, 2.574, 17.533], [6.64, 0.948, 21.859], [2.829, 0.948, 23.38], [1.296, 4.308, 19.59], [0.654, 10.014, 17.365], [6.641, 4.448, 21.857], [7.177, 2.506, 14.1], [7.347, 4.573, 17.819], [-0.043, 9.864, 19.31], [-0.027, 9.696, 21.368], [6.42, 4.548, 19.698], [-0.026, 6.198, 21.368], [8.083, 4.45, 23.382], [4.826, 5.996, 19.238], [6.638, 7.949, 21.86], [1.392, 4.446, 21.852], [1.247, 0.889, 19.726], [4.858, 3.111, 16.376], [2.191, 0.735, 16.66], [3.943, 1.581, 17.327], [3.973, 9.697, 22.958], [4.902, 7.983, 19.482], [6.337, 7.22, 14.388], [4.103, 4.016, 18.536], [2.218, 4.565, 17.719], [1.39, 0.948, 21.851], [9.227, 6.198, 22.955], [8.858, 3.206, 18.378], [5.271, 4.447, 23.327], [6.376, 2.596, 17.738], [3.974, 6.196, 22.957], [5.226, 2.696, 21.373], [9.246, 9.623, 16.332], [8.776, 5.705, 17.047], [1.536, 8.457, 19.62], [2.829, 7.947, 23.379], [6.149, 6.313, 17.838], [0.022, 0.948, 23.323], [6.535, 1.017, 19.71], [9.937, 9.993, 14.408], [0.909, 5.669, 16.624], [7.964, 1.286, 18.262], [2.501, 9.698, 21.568], [7.75, 9.698, 21.571], [5.27, 7.947, 23.332], [3.102, 3.083, 11.254], [9.582, 5.542, 14.545], [3.189, 4.065, 15.963], [2.775, 0.886, 12.475], [4.885, 4.265, 10.748], [5.43, 7.912, 16.303], [1.657, 8.134, 13.097], [2.668, 3.233, 13.751], [9.419, 1.858, 14.057], [10.413, 5.516, 12.243], [7.72, 8.941, 13.483], [9.349, 1.089, 19.627], [10.189, 7.746, 16.067], [7.073, 5.177, 13.835], [7.372, 9.234, 15.758], [0.737, 2.924, 12.396], [3.802, 0.775, 19.824], [8.673, 9.628, 18.291], [1.929, 7.915, 16.73], [3.17, 6.394, 18.001]]}, "run_times": ["melt and quench of 2 cells with the learned potential PET-MAD, 64 runs (164 atoms): 2,238 to 6,788 s each on 4 vCPUs (AMD EPYC, Intel Xeon).", "r²SCAN relaxation, 128 runs (164 atoms): 142 to 1,430 s each on 16 vCPUs (AMD EPYC, Intel Xeon).", "HSE06 single point, 4 runs (164 atoms): 454 to 847 s each on 16 vCPUs (AMD EPYC, Intel Xeon)."]}